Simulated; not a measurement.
{"material": "amorphous Si₀.₆Zr₀.₄O₂ on 4H-SiC", "family": "amorphous insulators on GaN and silicon carbide", "design": {"channel": "4H-SiC", "host": "Si", "guest": "Zr", "share": 0.4, "nitrogen": 0}, "what": "one periodic stack of amorphous Si₀.₆Zr₀.₄O₂ and 4H-SiC(0001), with two interfaces", "formula": "Zr14C120H24O82Si141", "method": "Quenched from the melt with the learned potential PET-MAD, and partly relaxed in r²SCAN with the channel's inner planes held. The barriers use this stack's line-up, HSE06 edges for the channel, and dielectric-dependent PBE0 edges for the vibrating glass. The channel is two mirrored halves, whose backs are capped with hydrogen and face each other across a gap.", "check_against_measurements": {"summary": "Barriers for holes were compared with 18 photoemission values from three groups, mostly of simple oxides on GaN. A change of insulator within one group's values was 0.63 eV off, against 1.03 eV for predicting no change, but among the metal oxides alone it was hardly better than predicting no change. Barriers for electrons failed the same check (1.6 eV off, no better than no change), and oxynitrides, the interface's own dipole and the other properties are unchecked.", "properties": {"barrier for holes": {"bar": "missed, with an error in a change of 0.63 eV, where 0.5 was allowed and predicting no change gives 1.03", "least_change_taken_as_resolved": "0.65 eV"}}, "failed": {"barrier for electrons": "an error in a change of 1.63 eV, against a bar of 0.50 and 1.60 for predicting no change"}}, "known_limit": "Against 12 measured cases on GaN and SiC, ten of this method's conduction edges were within about 0.8 eV, as often high as low. MgO's was about 3 eV too low, and that of an oxide of Al and Ti 1.5 eV too high. So a change in the barrier for electrons between insulators was no better than predicting none.", "caveats": ["By our own rule, a cell is partly crystallised if its cations' strongest Bragg peak is over half a perfect crystal's. Glassy ones have 0.15 to 0.4 of it, and some lie between.", "The hybrid's gaps of these glasses can miss those of real films by about 2 eV either way. Silica's is 9.9 eV against a measured 8.9 (Afanas'ev and Stesmans, 2000), and MgO's barriers on GaN are 2.3 eV for holes and 0.1 for electrons, against a measured 1.2 and 2.8 (Supardan and colleagues, 2019)."], "against_photoemission": "This very pair wasn't compared. In the check's SiO₂ on 4H-SiC, the insulator's conduction edge over the channel's valence edge is 0.13 eV above one group's measured value, and the barrier for holes is 0.88 eV above one group's measured value. This design may miss by another amount.", "quench_ps": 13.8, "partly_crystallised": false, "strongest_bragg_peak_of_the_cations": 0.175, "barriers_ev": {"electrons": 1.242, "holes": 3.369}, "r2scan_gap_at_one_k_point_ev": 2.373, "largest_force_left_ev_angstrom": 0.041, "structure_from_learned_potential": {"lattice_angstrom": [[9.228, 5.328, 0.0], [-9.228, 5.328, 0.0], [0.0, 0.0, 47.79]], "sites_fractional": [["Si", 0.0017, 0.5027, 0.574], ["Si", 0.1646, 0.8353, 0.5713], ["Si", 0.9974, 0.995, 0.5747], ["Si", 0.1688, 0.3329, 0.575], ["Si", 0.3365, 0.6764, 0.5753], ["Si", 0.3339, 0.1663, 0.5754], ["Si", 0.504, 0.4997, 0.5743], ["Si", 0.6657, 0.8343, 0.573], ["Si", 0.4987, 0.003, 0.5718], ["Si", 0.6683, 0.3327, 0.5726], ["Si", 0.8318, 0.6667, 0.5735], ["Si", 0.8359, 0.1723, 0.5763], ["C", 0.1683, 0.6684, 0.5607], ["C", 0.3323, 0.0028, 0.5595], ["C", 0.1663, 0.1649, 0.5619], ["C", 0.3353, 0.5043, 0.5629], ["C", 0.5004, 0.8359, 0.56], ["C", 0.4992, 0.3313, 0.5605], ["C", 0.6658, 0.6672, 0.5599], ["C", 0.8347, 0.0034, 0.5619], ["C", 0.669, 0.1671, 0.5603], ["C", 0.8343, 0.5008, 0.5604], ["C", 0.9971, 0.8325, 0.5594], ["C", 0.0032, 0.3354, 0.5614], ["Si", 0.1671, 0.6665, 0.521], ["Si", 0.3332, 0.0013, 0.5205], ["Si", 0.1665, 0.1661, 0.5216], ["Si", 0.3336, 0.5012, 0.5219], ["Si", 0.4998, 0.8333, 0.5207], ["Si", 0.4994, 0.3325, 0.5211], ["Si", 0.6664, 0.6664, 0.5208], ["Si", 0.8339, 0.0012, 0.5216], ["Si", 0.6676, 0.1667, 0.5209], ["Si", 0.8335, 0.5003, 0.5209], ["Si", 0.999, 0.8333, 0.5205], ["Si", 0.0006, 0.3333, 0.5215], ["C", 0.1667, 0.5, 0.5077], ["C", 0.3333, 0.8333, 0.5077], ["C", 0.1667, 1.0, 0.5077], ["C", 0.3333, 0.3333, 0.5077], ["C", 0.5, 0.6667, 0.5077], ["C", 0.5, 0.1667, 0.5077], ["C", 0.6667, 0.5, 0.5077], ["C", 0.8333, 0.8333, 0.5077], ["C", 0.6667, 1.0, 0.5077], ["C", 0.8333, 0.3333, 0.5077], ["C", 0.0, 0.6667, 0.5077], ["C", 0.0, 0.1667, 0.5077], ["Si", 0.1667, 0.5, 0.4681], ["Si", 0.3333, 0.8333, 0.4681], ["Si", 0.1667, 1.0, 0.4681], ["Si", 0.3333, 0.3333, 0.4681], ["Si", 0.5, 0.6667, 0.4681], ["Si", 0.5, 0.1667, 0.4681], ["Si", 0.6667, 0.5, 0.4681], ["Si", 0.8333, 0.8333, 0.4681], ["Si", 0.6667, 1.0, 0.4681], ["Si", 0.8333, 0.3333, 0.4681], ["Si", 0.0, 0.6667, 0.4681], ["Si", 0.0, 0.1667, 0.4681], ["C", 0.1667, 0.6667, 0.4549], ["C", 0.3333, 0.0, 0.4549], ["C", 0.1667, 0.1667, 0.4549], ["C", 0.3333, 0.5, 0.4549], ["C", 0.5, 0.8333, 0.4549], ["C", 0.5, 0.3333, 0.4549], ["C", 0.6667, 0.6667, 0.4549], ["C", 0.8333, 0.0, 0.4549], ["C", 0.6667, 0.1667, 0.4549], ["C", 0.8333, 0.5, 0.4549], ["C", 0.0, 0.8333, 0.4549], ["C", 0.0, 0.3333, 0.4549], ["Si", 0.1667, 0.6667, 0.4154], ["Si", 0.3333, 0.0, 0.4154], ["Si", 0.1667, 0.1667, 0.4154], ["Si", 0.3333, 0.5, 0.4154], ["Si", 0.5, 0.8333, 0.4154], ["Si", 0.5, 0.3333, 0.4154], ["Si", 0.6667, 0.6667, 0.4154], ["Si", 0.8333, 0.0, 0.4154], ["Si", 0.6667, 0.1667, 0.4154], ["Si", 0.8333, 0.5, 0.4154], ["Si", 0.0, 0.8333, 0.4154], ["Si", 0.0, 0.3333, 0.4154], ["C", 1.0, 0.5, 0.4023], ["C", 0.1667, 0.8333, 0.4023], ["C", 0.0, 0.0, 0.4023], ["C", 0.1667, 0.3333, 0.4023], ["C", 0.3333, 0.6667, 0.4023], ["C", 0.3333, 0.1667, 0.4023], ["C", 0.5, 0.5, 0.4023], ["C", 0.6667, 0.8333, 0.4023], ["C", 0.5, 1.0, 0.4023], ["C", 0.6667, 0.3333, 0.4023], ["C", 0.8333, 0.6667, 0.4023], ["C", 0.8333, 0.1667, 0.4023], ["Si", 1.0, 0.5, 0.3627], ["Si", 0.1667, 0.8333, 0.3627], ["Si", 0.0, 0.0, 0.3627], ["Si", 0.1667, 0.3333, 0.3627], ["Si", 0.3333, 0.6667, 0.3627], ["Si", 0.3333, 0.1667, 0.3627], ["Si", 0.5, 0.5, 0.3627], ["Si", 0.6667, 0.8333, 0.3627], ["Si", 0.5, 1.0, 0.3627], ["Si", 0.6667, 0.3333, 0.3627], ["Si", 0.8333, 0.6667, 0.3627], ["Si", 0.8333, 0.1667, 0.3627], ["C", 0.1667, 0.6667, 0.3495], ["C", 0.3333, 0.0, 0.3495], ["C", 0.1667, 0.1667, 0.3495], ["C", 0.3333, 0.5, 0.3495], ["C", 0.5, 0.8333, 0.3495], ["C", 0.5, 0.3333, 0.3495], ["C", 0.6667, 0.6667, 0.3495], ["C", 0.8333, 0.0, 0.3495], ["C", 0.6667, 0.1667, 0.3495], ["C", 0.8333, 0.5, 0.3495], ["C", 0.0, 0.8333, 0.3495], ["C", 0.0, 0.3333, 0.3495], ["H", 0.1667, 0.6667, 0.3271], ["H", 0.3333, 0.0, 0.3271], ["H", 0.1667, 0.1667, 0.3271], ["H", 0.3333, 0.5, 0.3271], ["H", 0.5, 0.8333, 0.3271], ["H", 0.5, 0.3333, 0.3271], ["H", 0.6667, 0.6667, 0.3271], ["H", 0.8333, 0.0, 0.3271], ["H", 0.6667, 0.1667, 0.3271], ["H", 0.8333, 0.5, 0.3271], ["H", 0.0, 0.8333, 0.3271], ["H", 0.0, 0.3333, 0.3271], ["Si", 0.9983, 0.5005, 0.0013], ["Si", 0.1687, 0.8363, 0.001], ["Si", 0.0005, 0.0071, 0.0002], ["Si", 0.1667, 0.339, 0.0014], ["Si", 0.331, 0.6694, 0.0026], ["Si", 0.3266, 0.1665, 0.999], ["Si", 0.4924, 0.503, 0.998], ["Si", 0.6636, 0.8416, 0.9992], ["Si", 0.4979, 0.0017, 0.0023], ["Si", 0.6586, 0.3281, 0.999], ["Si", 0.8357, 0.6622, 0.9969], ["Si", 0.8328, 0.1659, 0.0001], ["C", 0.1639, 0.6683, 0.0145], ["C", 0.3316, 0.0047, 0.0139], ["C", 0.1662, 0.1706, 0.0136], ["C", 0.3326, 0.5029, 0.0148], ["C", 0.498, 0.8348, 0.0144], ["C", 0.494, 0.3352, 0.0115], ["C", 0.6668, 0.6691, 0.0092], ["C", 0.8325, 0.0005, 0.0136], ["C", 0.6673, 0.1678, 0.0137], ["C", 0.8281, 0.497, 0.0127], ["C", 0.9976, 0.8345, 0.0115], ["C", 0.9979, 0.3332, 0.0133], ["Si", 0.1662, 0.667, 0.0533], ["Si", 0.333, 0.0014, 0.053], ["Si", 0.1671, 0.1674, 0.0529], ["Si", 0.3336, 0.5002, 0.0533], ["Si", 0.5001, 0.8336, 0.0533], ["Si", 0.4985, 0.3337, 0.0519], ["Si", 0.667, 0.667, 0.0512], ["Si", 0.833, 0.9998, 0.0528], ["Si", 0.6674, 0.1674, 0.0528], ["Si", 0.8319, 0.4994, 0.0523], ["Si", 0.9989, 0.833, 0.052], ["Si", 0.9993, 0.333, 0.0528], ["C", 0.1667, 0.5, 0.0657], ["C", 0.3333, 0.8333, 0.0657], ["C", 0.1667, 1.0, 0.0657], ["C", 0.3333, 0.3333, 0.0657], ["C", 0.5, 0.6667, 0.0657], ["C", 0.5, 0.1667, 0.0657], ["C", 0.6667, 0.5, 0.0657], ["C", 0.8333, 0.8333, 0.0657], ["C", 0.6667, 1.0, 0.0657], ["C", 0.8333, 0.3333, 0.0657], ["C", 0.0, 0.6667, 0.0657], ["C", 0.0, 0.1667, 0.0657], ["Si", 0.1667, 0.5, 0.1054], ["Si", 0.3333, 0.8333, 0.1054], ["Si", 0.1667, 1.0, 0.1054], ["Si", 0.3333, 0.3333, 0.1054], ["Si", 0.5, 0.6667, 0.1054], ["Si", 0.5, 0.1667, 0.1054], ["Si", 0.6667, 0.5, 0.1054], ["Si", 0.8333, 0.8333, 0.1054], ["Si", 0.6667, 1.0, 0.1054], ["Si", 0.8333, 0.3333, 0.1054], ["Si", 0.0, 0.6667, 0.1054], ["Si", 0.0, 0.1667, 0.1054], ["C", 0.1667, 0.6667, 0.1186], ["C", 0.3333, 0.0, 0.1186], ["C", 0.1667, 0.1667, 0.1186], ["C", 0.3333, 0.5, 0.1186], ["C", 0.5, 0.8333, 0.1186], ["C", 0.5, 0.3333, 0.1186], ["C", 0.6667, 0.6667, 0.1186], ["C", 0.8333, 0.0, 0.1186], ["C", 0.6667, 0.1667, 0.1186], ["C", 0.8333, 0.5, 0.1186], ["C", 0.0, 0.8333, 0.1186], ["C", 0.0, 0.3333, 0.1186], ["Si", 0.1667, 0.6667, 0.1581], ["Si", 0.3333, 0.0, 0.1581], ["Si", 0.1667, 0.1667, 0.1581], ["Si", 0.3333, 0.5, 0.1581], ["Si", 0.5, 0.8333, 0.1581], ["Si", 0.5, 0.3333, 0.1581], ["Si", 0.6667, 0.6667, 0.1581], ["Si", 0.8333, 0.0, 0.1581], ["Si", 0.6667, 0.1667, 0.1581], ["Si", 0.8333, 0.5, 0.1581], ["Si", 0.0, 0.8333, 0.1581], ["Si", 0.0, 0.3333, 0.1581], ["C", 1.0, 0.5, 0.1711], ["C", 0.1667, 0.8333, 0.1711], ["C", 0.0, 0.0, 0.1711], ["C", 0.1667, 0.3333, 0.1711], ["C", 0.3333, 0.6667, 0.1711], ["C", 0.3333, 0.1667, 0.1711], ["C", 0.5, 0.5, 0.1711], ["C", 0.6667, 0.8333, 0.1711], ["C", 0.5, 1.0, 0.1711], ["C", 0.6667, 0.3333, 0.1711], ["C", 0.8333, 0.6667, 0.1711], ["C", 0.8333, 0.1667, 0.1711], ["Si", 1.0, 0.5, 0.2107], ["Si", 0.1667, 0.8333, 0.2107], ["Si", 0.0, 0.0, 0.2107], ["Si", 0.1667, 0.3333, 0.2107], ["Si", 0.3333, 0.6667, 0.2107], ["Si", 0.3333, 0.1667, 0.2107], ["Si", 0.5, 0.5, 0.2107], ["Si", 0.6667, 0.8333, 0.2107], ["Si", 0.5, 1.0, 0.2107], ["Si", 0.6667, 0.3333, 0.2107], ["Si", 0.8333, 0.6667, 0.2107], ["Si", 0.8333, 0.1667, 0.2107], ["C", 0.1667, 0.6667, 0.2239], ["C", 0.3333, 0.0, 0.2239], ["C", 0.1667, 0.1667, 0.2239], ["C", 0.3333, 0.5, 0.2239], ["C", 0.5, 0.8333, 0.2239], ["C", 0.5, 0.3333, 0.2239], ["C", 0.6667, 0.6667, 0.2239], ["C", 0.8333, 0.0, 0.2239], ["C", 0.6667, 0.1667, 0.2239], ["C", 0.8333, 0.5, 0.2239], ["C", 0.0, 0.8333, 0.2239], ["C", 0.0, 0.3333, 0.2239], ["H", 0.1667, 0.6667, 0.2463], ["H", 0.3333, 0.0, 0.2463], ["H", 0.1667, 0.1667, 0.2463], ["H", 0.3333, 0.5, 0.2463], ["H", 0.5, 0.8333, 0.2463], ["H", 0.5, 0.3333, 0.2463], ["H", 0.6667, 0.6667, 0.2463], ["H", 0.8333, 0.0, 0.2463], ["H", 0.6667, 0.1667, 0.2463], ["H", 0.8333, 0.5, 0.2463], ["H", 0.0, 0.8333, 0.2463], ["H", 0.0, 0.3333, 0.2463], ["O", 0.1788, 0.3244, 0.6093], ["O", 0.7354, 0.4427, 0.6532], ["O", 0.1764, 0.2113, 0.9182], ["Si", 0.0646, 0.5734, 0.8551], ["O", 0.2584, 0.4635, 0.8709], ["Zr", 0.3906, 0.5119, 0.7435], ["O", 0.9583, 0.1142, 0.7169], ["O", 0.8504, 0.4374, 0.9229], ["Si", 0.18, 0.8551, 0.9338], ["O", 0.1405, 0.5764, 0.8254], ["O", 0.0672, 0.6905, 0.9249], ["O", 0.3402, 0.9516, 0.9216], ["Si", 0.148, 0.0977, 0.9432], ["O", 0.8367, 0.151, 0.966], ["Si", 0.1784, 0.2935, 0.6421], ["O", 0.004, 0.5064, 0.9675], ["Si", 0.7941, 0.5256, 0.832], ["O", 0.6307, 0.5683, 0.8945], ["Zr", 0.2167, 0.2678, 0.8772], ["O", 0.2181, 0.8374, 0.7067], ["Zr", 0.3665, 0.8101, 0.6878], ["O", 0.1917, 0.7711, 0.7612], ["O", 0.1014, 0.1414, 0.8458], ["O", 0.3479, 0.7135, 0.6099], ["O", 0.9522, 0.6322, 0.8464], ["O", 0.1823, 0.8411, 0.9677], ["O", 0.5392, 0.5608, 0.7728], ["Si", 0.5896, 0.0799, 0.669], ["O", 0.7624, 0.1233, 0.8741], ["O", 0.517, 0.4852, 0.6079], ["O", 0.2758, 0.5311, 0.9217], ["O", 0.1223, 0.1293, 0.6554], ["O", 0.8559, 0.6405, 0.9628], ["Zr", 0.6682, 0.7746, 0.8938], ["Si", 0.4461, 0.54, 0.6732], ["Si", 0.037, 0.1664, 0.8168], ["O", 0.4433, 0.4943, 0.7057], ["O", 0.6078, 0.6067, 0.66], ["O", 0.6564, 0.876, 0.966], ["Si", 0.3114, 0.5137, 0.9535], ["O", 0.0521, 0.3185, 0.6557], ["Zr", 0.7575, 0.7705, 0.6346], ["O", 0.2784, 0.5855, 0.7792], ["O", 0.2796, 0.8575, 0.6506], ["O", 0.7227, 0.5425, 0.7123], ["Si", 0.8245, 0.3564, 0.7804], ["Zr", 0.5084, 0.135, 0.9383], ["O", 0.1653, 0.8461, 0.6051], ["Si", 0.3238, 0.7395, 0.7615], ["O", 0.4158, 0.3213, 0.8702], ["Zr", 0.869, 0.598, 0.6793], ["O", 0.8655, 0.1091, 0.8239], ["O", 0.3616, 0.6925, 0.7315], ["Si", 0.3989, 0.8647, 0.627], ["Si", 0.9382, 0.5684, 0.9441], ["O", 0.5289, 0.9193, 0.6517], ["O", 0.4934, 0.005, 0.969], ["Si", 0.7462, 0.0198, 0.8488], ["O", 0.7759, 0.4226, 0.7553], ["O", 0.1946, 0.6622, 0.878], ["Si", 0.8115, 0.5731, 0.7405], ["Zr", 0.0802, 0.1141, 0.7477], ["O", 0.3026, 0.1518, 0.9631], ["Zr", 0.7825, 0.301, 0.8911], ["O", 0.1816, 0.3622, 0.9672], ["Si", 0.1367, 0.4813, 0.7991], ["O", 0.7663, 0.1784, 0.6685], ["O", 0.7204, 0.6107, 0.8176], ["O", 0.028, 0.085, 0.7881], ["O", 0.9606, 0.4149, 0.8684], ["O", 0.5817, 0.2877, 0.9033], ["O", 0.8259, 0.6729, 0.6073], ["O", 0.6612, 0.8293, 0.6071], ["O", 0.9996, 0.4293, 0.7787], ["O", 0.1122, 0.9518, 0.7413], ["Si", 0.5766, 0.4082, 0.8824], ["O", 0.3737, 0.6398, 0.6724], ["O", 0.6285, 0.3029, 0.9658], ["O", 0.5137, 0.1688, 0.6582], ["O", 0.8055, 0.9249, 0.6638], ["O", 0.5982, 0.9686, 0.8313], ["O", 0.1016, 0.9485, 0.9269], ["O", 0.4804, 0.999, 0.6058], ["O", 0.3457, 0.3862, 0.6552], ["O", 0.9827, 0.5119, 0.6715], ["O", 0.4617, 0.8729, 0.7753], ["O", 0.7566, 0.8811, 0.8599], ["O", 0.962, 0.7926, 0.6577], ["O", 0.6703, 0.3247, 0.607], ["Si", 0.6944, 0.6713, 0.7871], ["Zr", 0.9236, 0.1167, 0.6761], ["O", 0.2426, 0.3117, 0.7495], ["O", 0.9747, 0.6649, 0.7266], ["O", 0.6996, 0.4208, 0.8595], ["O", 0.7118, 0.8292, 0.7906], ["O", 0.7454, 0.1839, 0.7785], ["Zr", 0.1329, 0.9474, 0.6358], ["Si", 0.7363, 0.0173, 0.9443], ["Si", 0.2998, 0.604, 0.8903], ["O", 0.5317, 0.0019, 0.6994], ["O", 0.0194, 0.0448, 0.9665], ["O", 0.7942, 0.4092, 0.8106], ["O", 0.9938, 0.9726, 0.6092], ["O", 0.8153, 0.6806, 0.7651], ["O", 0.4681, 0.7312, 0.8907], ["Si", 0.1261, 0.8128, 0.7342], ["O", 0.3377, 0.1661, 0.6107], ["O", 0.4593, 0.5092, 0.9637], ["O", 0.8428, 0.1962, 0.61], ["O", 0.1365, 0.3404, 0.8111], ["Zr", 0.5317, 0.339, 0.6336], ["Zr", 0.8792, 0.368, 0.6378], ["Zr", 0.654, 0.9801, 0.7919], ["O", 0.6743, 0.1076, 0.9256], ["O", 0.9979, 0.5033, 0.6081], ["O", 0.3255, 0.6569, 0.9687], ["O", 0.7792, 0.9358, 0.9206]]}, "structure_after_r2scan": {"lattice_angstrom": [[9.228, 5.328, 0.0], [-9.228, 5.328, 0.0], [0.0, 0.0, 47.79]], "sites_fractional": [["Si", 0.0012, 0.4991, 0.5742], ["Si", 0.1711, 0.8359, 0.5705], ["Si", 0.0028, 0.9969, 0.5729], ["Si", 0.1676, 0.3279, 0.5751], ["Si", 0.3349, 0.6721, 0.5748], ["Si", 0.3381, 0.1691, 0.574], ["Si", 0.5094, 0.5019, 0.5746], ["Si", 0.6667, 0.8322, 0.573], ["Si", 0.4989, 0.0009, 0.5718], ["Si", 0.6683, 0.331, 0.5726], ["Si", 0.8378, 0.6695, 0.573], ["Si", 0.8354, 0.1682, 0.5751], ["C", 0.1674, 0.6655, 0.5603], ["C", 0.3352, 0.0037, 0.5588], ["C", 0.1693, 0.1658, 0.5607], ["C", 0.3364, 0.5011, 0.5638], ["C", 0.5011, 0.8338, 0.56], ["C", 0.5028, 0.3345, 0.5601], ["C", 0.6701, 0.6677, 0.5599], ["C", 0.8356, 0.0008, 0.5615], ["C", 0.6688, 0.1654, 0.5602], ["C", 0.8353, 0.5004, 0.5608], ["C", 0.0028, 0.8325, 0.5591], ["C", 0.0039, 0.3333, 0.5613], ["Si", 0.1665, 0.6657, 0.5208], ["Si", 0.3337, 0.0014, 0.5201], ["Si", 0.1672, 0.1665, 0.5211], ["Si", 0.3338, 0.5003, 0.522], ["Si", 0.5, 0.8331, 0.5208], ["Si", 0.5003, 0.3335, 0.5209], ["Si", 0.6671, 0.6664, 0.5207], ["Si", 0.8337, 0.0005, 0.5214], ["Si", 0.6671, 0.1662, 0.5208], ["Si", 0.8336, 0.5002, 0.521], ["Si", 0.0001, 0.833, 0.5202], ["Si", 0.0008, 0.3331, 0.5215], ["C", 0.1667, 0.5, 0.5077], ["C", 0.3333, 0.8333, 0.5077], ["C", 0.1667, 1.0, 0.5077], ["C", 0.3333, 0.3333, 0.5077], ["C", 0.5, 0.6667, 0.5077], ["C", 0.5, 0.1667, 0.5077], ["C", 0.6667, 0.5, 0.5077], ["C", 0.8333, 0.8333, 0.5077], ["C", 0.6667, 1.0, 0.5077], ["C", 0.8333, 0.3333, 0.5077], ["C", 0.0, 0.6667, 0.5077], ["C", 0.0, 0.1667, 0.5077], ["Si", 0.1667, 0.5, 0.4681], ["Si", 0.3333, 0.8333, 0.4681], ["Si", 0.1667, 1.0, 0.4681], ["Si", 0.3333, 0.3333, 0.4681], ["Si", 0.5, 0.6667, 0.4681], ["Si", 0.5, 0.1667, 0.4681], ["Si", 0.6667, 0.5, 0.4681], ["Si", 0.8333, 0.8333, 0.4681], ["Si", 0.6667, 1.0, 0.4681], ["Si", 0.8333, 0.3333, 0.4681], ["Si", 0.0, 0.6667, 0.4681], ["Si", 0.0, 0.1667, 0.4681], ["C", 0.1667, 0.6667, 0.4549], ["C", 0.3333, 0.0, 0.4549], ["C", 0.1667, 0.1667, 0.4549], ["C", 0.3333, 0.5, 0.4549], ["C", 0.5, 0.8333, 0.4549], ["C", 0.5, 0.3333, 0.4549], ["C", 0.6667, 0.6667, 0.4549], ["C", 0.8333, 0.0, 0.4549], ["C", 0.6667, 0.1667, 0.4549], ["C", 0.8333, 0.5, 0.4549], ["C", 0.0, 0.8333, 0.4549], ["C", 0.0, 0.3333, 0.4549], ["Si", 0.1667, 0.6667, 0.4154], ["Si", 0.3333, 0.0, 0.4154], ["Si", 0.1667, 0.1667, 0.4154], ["Si", 0.3333, 0.5, 0.4154], ["Si", 0.5, 0.8333, 0.4154], ["Si", 0.5, 0.3333, 0.4154], ["Si", 0.6667, 0.6667, 0.4154], ["Si", 0.8333, 0.0, 0.4154], ["Si", 0.6667, 0.1667, 0.4154], ["Si", 0.8333, 0.5, 0.4154], ["Si", 0.0, 0.8333, 0.4154], ["Si", 0.0, 0.3333, 0.4154], ["C", 1.0, 0.5, 0.4023], ["C", 0.1667, 0.8333, 0.4023], ["C", 0.0, 0.0, 0.4023], ["C", 0.1667, 0.3333, 0.4023], ["C", 0.3333, 0.6667, 0.4023], ["C", 0.3333, 0.1667, 0.4023], ["C", 0.5, 0.5, 0.4023], ["C", 0.6667, 0.8333, 0.4023], ["C", 0.5, 1.0, 0.4023], ["C", 0.6667, 0.3333, 0.4023], ["C", 0.8333, 0.6667, 0.4023], ["C", 0.8333, 0.1667, 0.4023], ["Si", 1.0, 0.5, 0.3627], ["Si", 0.1667, 0.8333, 0.3627], ["Si", 0.0, 0.0, 0.3627], ["Si", 0.1667, 0.3333, 0.3627], ["Si", 0.3333, 0.6667, 0.3627], ["Si", 0.3333, 0.1667, 0.3627], ["Si", 0.5, 0.5, 0.3627], ["Si", 0.6667, 0.8333, 0.3627], ["Si", 0.5, 1.0, 0.3627], ["Si", 0.6667, 0.3333, 0.3627], ["Si", 0.8333, 0.6667, 0.3627], ["Si", 0.8333, 0.1667, 0.3627], ["C", 0.1667, 0.6667, 0.3495], ["C", 0.3333, 0.0, 0.3495], ["C", 0.1667, 0.1667, 0.3495], ["C", 0.3333, 0.5, 0.3495], ["C", 0.5, 0.8333, 0.3495], ["C", 0.5, 0.3333, 0.3495], ["C", 0.6667, 0.6667, 0.3495], ["C", 0.8333, 0.0, 0.3495], ["C", 0.6667, 0.1667, 0.3495], ["C", 0.8333, 0.5, 0.3495], ["C", 0.0, 0.8333, 0.3495], ["C", 0.0, 0.3333, 0.3495], ["H", 0.1667, 0.6667, 0.3271], ["H", 0.3333, 0.0, 0.3271], ["H", 0.1667, 0.1667, 0.3271], ["H", 0.3333, 0.5, 0.3271], ["H", 0.5, 0.8333, 0.3271], ["H", 0.5, 0.3333, 0.3271], ["H", 0.6667, 0.6667, 0.3271], ["H", 0.8333, 0.0, 0.3271], ["H", 0.6667, 0.1667, 0.3271], ["H", 0.8333, 0.5, 0.3271], ["H", 0.0, 0.8333, 0.3271], ["H", 0.0, 0.3333, 0.3271], ["Si", 0.9978, 0.4993, 0.0009], ["Si", 0.1681, 0.8346, 0.0009], ["Si", 0.0003, 0.0051, 0.0002], ["Si", 0.1662, 0.3371, 0.0013], ["Si", 0.3305, 0.6677, 0.0022], ["Si", 0.3269, 0.1649, 0.9993], ["Si", 0.4931, 0.5015, 0.9981], ["Si", 0.6637, 0.8392, 0.9993], ["Si", 0.4983, 0.9991, 0.0022], ["Si", 0.6584, 0.3265, 0.999], ["Si", 0.8353, 0.6613, 0.9969], ["Si", 0.8327, 0.1646, 0.0001], ["C", 0.1638, 0.6669, 0.014], ["C", 0.3319, 0.0027, 0.0137], ["C", 0.1659, 0.1691, 0.0134], ["C", 0.3324, 0.5015, 0.0146], ["C", 0.4977, 0.8324, 0.0143], ["C", 0.4943, 0.3341, 0.0115], ["C", 0.667, 0.6678, 0.0091], ["C", 0.8326, 0.9992, 0.0134], ["C", 0.6671, 0.1664, 0.0135], ["C", 0.828, 0.4958, 0.0125], ["C", 0.9977, 0.8334, 0.0114], ["C", 0.9978, 0.3326, 0.013], ["Si", 0.1661, 0.6667, 0.0531], ["Si", 0.333, 0.001, 0.0529], ["Si", 0.1671, 0.1673, 0.0529], ["Si", 0.3335, 0.5, 0.0532], ["Si", 0.4998, 0.833, 0.0532], ["Si", 0.4984, 0.3334, 0.052], ["Si", 0.667, 0.6667, 0.0513], ["Si", 0.8331, 0.9995, 0.0527], ["Si", 0.6674, 0.1671, 0.0527], ["Si", 0.8319, 0.499, 0.0522], ["Si", 0.9988, 0.8328, 0.052], ["Si", 0.9993, 0.3329, 0.0527], ["C", 0.1667, 0.5, 0.0657], ["C", 0.3333, 0.8333, 0.0657], ["C", 0.1667, 1.0, 0.0657], ["C", 0.3333, 0.3333, 0.0657], ["C", 0.5, 0.6667, 0.0657], ["C", 0.5, 0.1667, 0.0657], ["C", 0.6667, 0.5, 0.0657], ["C", 0.8333, 0.8333, 0.0657], ["C", 0.6667, 1.0, 0.0657], ["C", 0.8333, 0.3333, 0.0657], ["C", 0.0, 0.6667, 0.0657], ["C", 0.0, 0.1667, 0.0657], ["Si", 0.1667, 0.5, 0.1054], ["Si", 0.3333, 0.8333, 0.1054], ["Si", 0.1667, 1.0, 0.1054], ["Si", 0.3333, 0.3333, 0.1054], ["Si", 0.5, 0.6667, 0.1054], ["Si", 0.5, 0.1667, 0.1054], ["Si", 0.6667, 0.5, 0.1054], ["Si", 0.8333, 0.8333, 0.1054], ["Si", 0.6667, 1.0, 0.1054], ["Si", 0.8333, 0.3333, 0.1054], ["Si", 0.0, 0.6667, 0.1054], ["Si", 0.0, 0.1667, 0.1054], ["C", 0.1667, 0.6667, 0.1186], ["C", 0.3333, 0.0, 0.1186], ["C", 0.1667, 0.1667, 0.1186], ["C", 0.3333, 0.5, 0.1186], ["C", 0.5, 0.8333, 0.1186], ["C", 0.5, 0.3333, 0.1186], ["C", 0.6667, 0.6667, 0.1186], ["C", 0.8333, 0.0, 0.1186], ["C", 0.6667, 0.1667, 0.1186], ["C", 0.8333, 0.5, 0.1186], ["C", 0.0, 0.8333, 0.1186], ["C", 0.0, 0.3333, 0.1186], ["Si", 0.1667, 0.6667, 0.1581], ["Si", 0.3333, 0.0, 0.1581], ["Si", 0.1667, 0.1667, 0.1581], ["Si", 0.3333, 0.5, 0.1581], ["Si", 0.5, 0.8333, 0.1581], ["Si", 0.5, 0.3333, 0.1581], ["Si", 0.6667, 0.6667, 0.1581], ["Si", 0.8333, 0.0, 0.1581], ["Si", 0.6667, 0.1667, 0.1581], ["Si", 0.8333, 0.5, 0.1581], ["Si", 0.0, 0.8333, 0.1581], ["Si", 0.0, 0.3333, 0.1581], ["C", 1.0, 0.5, 0.1711], ["C", 0.1667, 0.8333, 0.1711], ["C", 0.0, 0.0, 0.1711], ["C", 0.1667, 0.3333, 0.1711], ["C", 0.3333, 0.6667, 0.1711], ["C", 0.3333, 0.1667, 0.1711], ["C", 0.5, 0.5, 0.1711], ["C", 0.6667, 0.8333, 0.1711], ["C", 0.5, 1.0, 0.1711], ["C", 0.6667, 0.3333, 0.1711], ["C", 0.8333, 0.6667, 0.1711], ["C", 0.8333, 0.1667, 0.1711], ["Si", 1.0, 0.5, 0.2107], ["Si", 0.1667, 0.8333, 0.2107], ["Si", 0.0, 0.0, 0.2107], ["Si", 0.1667, 0.3333, 0.2107], ["Si", 0.3333, 0.6667, 0.2107], ["Si", 0.3333, 0.1667, 0.2107], ["Si", 0.5, 0.5, 0.2107], ["Si", 0.6667, 0.8333, 0.2107], ["Si", 0.5, 1.0, 0.2107], ["Si", 0.6667, 0.3333, 0.2107], ["Si", 0.8333, 0.6667, 0.2107], ["Si", 0.8333, 0.1667, 0.2107], ["C", 0.1667, 0.6667, 0.2239], ["C", 0.3333, 0.0, 0.2239], ["C", 0.1667, 0.1667, 0.2239], ["C", 0.3333, 0.5, 0.2239], ["C", 0.5, 0.8333, 0.2239], ["C", 0.5, 0.3333, 0.2239], ["C", 0.6667, 0.6667, 0.2239], ["C", 0.8333, 0.0, 0.2239], ["C", 0.6667, 0.1667, 0.2239], ["C", 0.8333, 0.5, 0.2239], ["C", 0.0, 0.8333, 0.2239], ["C", 0.0, 0.3333, 0.2239], ["H", 0.1667, 0.6667, 0.2463], ["H", 0.3333, 0.0, 0.2463], ["H", 0.1667, 0.1667, 0.2463], ["H", 0.3333, 0.5, 0.2463], ["H", 0.5, 0.8333, 0.2463], ["H", 0.5, 0.3333, 0.2463], ["H", 0.6667, 0.6667, 0.2463], ["H", 0.8333, 0.0, 0.2463], ["H", 0.6667, 0.1667, 0.2463], ["H", 0.8333, 0.5, 0.2463], ["H", 0.0, 0.8333, 0.2463], ["H", 0.0, 0.3333, 0.2463], ["O", 0.1647, 0.3032, 0.6095], ["O", 0.7331, 0.4139, 0.6538], ["O", 0.1794, 0.209, 0.9183], ["Si", 0.0606, 0.5469, 0.8564], ["O", 0.2659, 0.453, 0.8704], ["Zr", 0.3737, 0.4683, 0.7451], ["O", 0.9339, 0.0607, 0.7162], ["O", 0.8433, 0.4397, 0.9221], ["Si", 0.1786, 0.8519, 0.9336], ["O", 0.1337, 0.544, 0.8266], ["O", 0.0635, 0.6885, 0.9243], ["O", 0.3391, 0.9461, 0.9213], ["Si", 0.1488, 0.0947, 0.9434], ["O", 0.8367, 0.1487, 0.9659], ["Si", 0.1527, 0.2487, 0.6413], ["O", 0.0005, 0.5032, 0.9668], ["Si", 0.7893, 0.4953, 0.8331], ["O", 0.6231, 0.5525, 0.894], ["Zr", 0.2149, 0.2535, 0.877], ["O", 0.2035, 0.7972, 0.7075], ["Zr", 0.345, 0.7753, 0.6846], ["O", 0.1861, 0.7351, 0.7619], ["O", 0.0971, 0.1162, 0.8466], ["O", 0.3327, 0.7029, 0.6088], ["O", 0.9488, 0.604, 0.8464], ["O", 0.1806, 0.839, 0.9674], ["O", 0.5297, 0.5218, 0.7736], ["Si", 0.5662, 0.0489, 0.6677], ["O", 0.7426, 0.1083, 0.8727], ["O", 0.5406, 0.5049, 0.6087], ["O", 0.2811, 0.5218, 0.9214], ["O", 0.0953, 0.0824, 0.6547], ["O", 0.8534, 0.6401, 0.9625], ["Zr", 0.6676, 0.7625, 0.896], ["Si", 0.417, 0.4893, 0.6747], ["Si", 0.0274, 0.1342, 0.8177], ["O", 0.4114, 0.4405, 0.7067], ["O", 0.5759, 0.5379, 0.6615], ["O", 0.6583, 0.8702, 0.9657], ["Si", 0.3133, 0.5089, 0.9537], ["O", 0.0253, 0.2699, 0.6556], ["Zr", 0.7058, 0.7073, 0.6335], ["O", 0.2718, 0.5516, 0.7807], ["O", 0.2411, 0.8291, 0.6513], ["O", 0.7081, 0.5069, 0.7145], ["Si", 0.8174, 0.3236, 0.782], ["Zr", 0.5033, 0.1289, 0.9395], ["O", 0.1901, 0.8471, 0.6051], ["Si", 0.3179, 0.7026, 0.7619], ["O", 0.4131, 0.3042, 0.8691], ["Zr", 0.8568, 0.559, 0.6816], ["O", 0.8571, 0.0818, 0.8249], ["O", 0.3503, 0.6472, 0.7324], ["Si", 0.3526, 0.8517, 0.6237], ["Si", 0.9344, 0.5671, 0.944], ["O", 0.4869, 0.8927, 0.6493], ["O", 0.4956, 0.9969, 0.9687], ["Si", 0.7343, 0.9986, 0.8496], ["O", 0.7635, 0.3868, 0.7572], ["O", 0.194, 0.6453, 0.8779], ["Si", 0.7993, 0.5371, 0.7424], ["Zr", 0.0575, 0.07, 0.748], ["O", 0.3039, 0.1483, 0.9629], ["Zr", 0.7768, 0.2847, 0.8934], ["O", 0.1816, 0.3583, 0.9669], ["Si", 0.1289, 0.4497, 0.8003], ["O", 0.7437, 0.139, 0.6665], ["O", 0.7122, 0.5763, 0.8183], ["O", 0.0133, 0.049, 0.789], ["O", 0.9601, 0.3908, 0.8709], ["O", 0.5745, 0.2731, 0.9041], ["O", 0.8493, 0.69, 0.6076], ["O", 0.6575, 0.8151, 0.6069], ["O", 0.9927, 0.4008, 0.7796], ["O", 0.0979, 0.9119, 0.7422], ["Si", 0.5711, 0.3915, 0.8829], ["O", 0.3667, 0.6068, 0.6724], ["O", 0.6272, 0.2989, 0.9657], ["O", 0.4997, 0.1495, 0.6584], ["O", 0.7691, 0.8759, 0.6613], ["O", 0.5879, 0.9363, 0.831], ["O", 0.1037, 0.9481, 0.9261], ["O", 0.4716, 0.9916, 0.6055], ["O", 0.3171, 0.3429, 0.6551], ["O", 0.9835, 0.4886, 0.6716], ["O", 0.4593, 0.8389, 0.7742], ["O", 0.7518, 0.8654, 0.8617], ["O", 0.9181, 0.7433, 0.6595], ["O", 0.6659, 0.3207, 0.6068], ["Si", 0.6833, 0.6348, 0.7882], ["Zr", 0.89, 0.0655, 0.6754], ["O", 0.2173, 0.2691, 0.7499], ["O", 0.963, 0.6247, 0.7285], ["O", 0.6962, 0.399, 0.8609], ["O", 0.7015, 0.7931, 0.7914], ["O", 0.742, 0.1517, 0.7786], ["Zr", 0.0761, 0.889, 0.6355], ["Si", 0.7358, 0.0137, 0.9448], ["Si", 0.3034, 0.592, 0.8901], ["O", 0.5105, 0.9646, 0.6977], ["O", 0.0187, 0.0401, 0.9662], ["O", 0.7864, 0.3743, 0.8123], ["O", 0.0114, 0.9787, 0.6067], ["O", 0.8065, 0.6482, 0.7663], ["O", 0.4704, 0.723, 0.8902], ["Si", 0.1154, 0.774, 0.7354], ["O", 0.3536, 0.1838, 0.6084], ["O", 0.4612, 0.5054, 0.9636], ["O", 0.8377, 0.1835, 0.6089], ["O", 0.1283, 0.307, 0.8111], ["Zr", 0.5226, 0.3196, 0.6347], ["Zr", 0.8767, 0.3461, 0.6374], ["Zr", 0.6478, 0.9468, 0.7923], ["O", 0.6743, 0.1048, 0.9258], ["O", 0.9924, 0.4915, 0.6085], ["O", 0.3252, 0.6526, 0.968], ["O", 0.7812, 0.9372, 0.9204]]}, "definitions": "The barrier for holes is the channel's valence edge less the insulator's, and that for electrons is the insulator's conduction edge less the channel's. By our own rule, the glass's valence edge passes over one filled level for every 20 anions, which in oxides usually puts it 0.2 to 0.7 eV under the highest, and with nitrogen can put it further. Its conduction edge passes over up to as many empty levels that are spread over fewer than ten atoms.", "run_times": ["r²SCAN and HSE06 on the channel's crystal (8 atoms): 8 s on 16 vCPUs (Intel Xeon).", "melt, quench and vibrations of the glass with PET-MAD, 6 runs (105 atoms): 914 to 1,838 s each on 4 vCPUs (AMD EPYC, Intel Xeon).", "r²SCAN relaxation of the glass in the DFT code, 6 runs (105 atoms): 167 to 313 s each on 16 vCPUs (AMD EPYC).", "levels of the glass in the DFT code, once with HSE06 and twice with dielectric-dependent PBE0, 6 runs (105 atoms): 193 to 270 s each on 16 vCPUs (AMD EPYC).", "melt and quench of the insulator on the channel with PET-MAD, 10 runs (285 atoms): 733 to 1,445 s each on 16 vCPUs (AMD EPYC, Intel Xeon).", "r²SCAN relaxation of the stack in the DFT code, 10 runs (381 atoms): 179 to 457 s each on 16 vCPUs (AMD EPYC, Intel Xeon)."]}